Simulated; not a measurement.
{"formula": "BaYIn", "space_group": "P4/nmm", "property": "plasma frequency and Fermi velocity", "method": {"name": "r²SCAN", "program": "The DFT code and BoltzTraP2 26.3.1", "known_error": "In our tests on 28 metals, its plasma frequencies missed the measured ones by 13% in the median and were mostly too high, most of all in the magnets Fe and FeSn, at 1.7 and 2.6 times the measured."}, "notes": ["BoltzTraP2 interpolated the bands from 1443 irreducible k-points. The sums over the Fermi surface are at 300 K, without spin–orbit coupling. The plasma frequency is Drude's, unscreened. All electrons are taken to have one mean free path λ, which isn't calculated. Correlations that make electrons heavier are left out."], "caution": "Some of these results are doubtful; see the notes after them.", "structure": {"origin_choice": 2, "cell": {"a": 5.347, "c": 8.146}, "sites": [["Ba", "2c", 0.25, 0.25, 0.3617], ["Y", "2a", 0.75, 0.25, 0], ["In", "2c", 0.25, 0.25, 0.7946]], "relaxed_in": "r²SCAN", "starting_structure": "a calculated one from the Alexandria database"}, "values": {"plasma_frequency_eV": 0.79, "rms_fermi_velocity_1e5_m_per_s": 2.1, "resistivity_times_mean_free_path_1e-16_ohm_m2": 192, "lowest_plasma_frequency_eV": 0.67, "highest_plasma_frequency_eV": 0.99, "resistivity_times_mean_free_path_along_best_axis_1e-16_ohm_m2": 153, "resistivity_times_mean_free_path_along_worst_axis_1e-16_ohm_m2": 219}, "ground_state": {"method": "r²SCAN", "program": "dft", "energy_above_hull_meV_per_atom": 10, "magnetic_order": "none"}, "notes_on_the_results": {"notes": ["The plasma frequency is 0.67 eV in the ab plane and 0.99 along c, with a root mean square of 0.79. On their own k-mesh, these sums have 0.21 states per eV and atom at the Fermi level.", "The resistivity times λ is 219 × 10⁻¹⁶ Ω m² in the ab plane and 153 along c, with a harmonic mean of 192.", "In this method it has few carriers, whose number rests on a slight overlap of the bands, so these figures are only rough."]}, "run_times": {"this_property": ["r²SCAN single point with band energies, 2 runs (6 atoms, 192 k-points): 18 s (bands at 100 k-points) and 19 s (bands at 42 k-points) on 4 vCPUs (AMD EPYC).", "r²SCAN single point with band energies, 7 runs (6 atoms, 192 k-points): from 10 s (bands at 320 k-points) to 23 s (bands at 1,443 k-points) on 16 vCPUs (AMD EPYC), summing to 92 s.", "BoltzTraP2, band interpolation and Boltzmann transport, 5 runs (6 atoms, 6 bands): from 2 s (42 irreducible k-points) to 13 s (1,443 irreducible k-points) on 4 vCPUs (Intel Xeon), summing to 24 s.", "Together these used 29 vCPU-minutes."]}}